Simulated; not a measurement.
{"material": "amorphous Ta₉₅Si₅ oxide", "nominal_atomic_percent": {"O": 71.22, "Si": 1.44, "Ta": 27.34}, "how_its_cells_were_made": "The learned potential PET-MAD-S 1.6 cooled 6 melts of about 100 atoms (starting temperature 4300 to 4500 K) at 94 to 99 K/ps, with its pressure corrected to DFT's, to 45% of their starting temperature, and then to 300 K in a few ps. VASP, in r²SCAN+rVV10 without spin, then relaxed each glass's atoms and volume at 0 K. Springs kept the hot anions from pairing. So fast a quench leaves more disorder than a real glass has, and the composition may really crystallise or unmix.", "cell": "Number 1 of 6. One cell's values scatter about the glass's.", "atoms_in_the_cell": {"O": 72, "Si": 1, "Ta": 28}, "structure": {"method": "A learned potential's quench, last relaxed in r²SCAN+rVV10 by our DFT code.", "cubic_cell_side_angstrom": 11.221, "positions_angstrom": {"O": [[4.16, 6.15, 10.54], [10.21, 0.66, 7.73], [6.48, 3.03, 0.12], [9.66, 9.69, 3.09], [10.47, 3.67, 10.78], [4.55, 5.22, 3.9], [2.2, 7.57, 1.51], [5.64, 6.8, 8.08], [10.31, 4.73, 3.09], [0.08, 2.23, 3.89], [6.67, 8.69, 9.54], [0.85, 5.69, 7.92], [4.7, 0.81, 6.47], [6.09, 5.12, 1.83], [6.74, 6.71, 3.84], [0.95, 10.54, 7.02], [3.96, 9.96, 2.47], [6.33, 4.63, 9.56], [0.05, 5.97, 10.76], [6.55, 0.18, 0.07], [6.54, 5.04, 5.95], [9.64, 2.95, 1.66], [3.87, 8.16, 4.81], [8.11, 4.21, 4.1], [3.98, 3.79, 0.61], [8.53, 1.34, 3.31], [8.83, 1.75, 10.37], [7.9, 6.89, 6.57], [5.2, 1.54, 9.28], [11.0, 3.06, 8.28], [1.4, 9.12, 3.5], [6.5, 11.17, 4.79], [5.35, 3.72, 7.47], [3.07, 0.94, 4.36], [9.77, 0.09, 0.97], [9.11, 10.77, 5.52], [8.56, 9.53, 7.8], [4.81, 9.14, 0.18], [5.29, 0.82, 2.5], [8.05, 8.9, 0.65], [1.25, 4.17, 5.34], [9.28, 2.5, 5.71], [8.54, 4.21, 7.9], [3.91, 8.56, 8.57], [1.01, 2.08, 1.0], [6.95, 9.91, 2.64], [2.26, 8.14, 6.82], [8.82, 5.88, 0.66], [9.94, 5.33, 5.84], [3.84, 5.89, 6.4], [0.23, 1.05, 9.95], [2.22, 10.82, 9.01], [1.11, 1.65, 6.33], [5.8, 8.85, 6.6], [2.58, 3.2, 3.06], [8.09, 6.68, 8.95], [7.6, 1.73, 8.21], [6.39, 6.75, 11.13], [11.06, 8.82, 8.35], [5.57, 2.78, 4.59], [0.86, 6.77, 4.56], [3.39, 3.09, 5.99], [10.74, 7.68, 1.92], [1.84, 7.96, 9.92], [9.32, 7.15, 4.02], [10.01, 8.11, 10.75], [2.59, 2.12, 8.39], [0.46, 9.57, 0.48], [10.64, 8.79, 5.62], [1.91, 3.94, 10.25], [1.07, 4.92, 1.49], [4.61, 7.29, 2.35]], "Si": [[5.52, 6.13, 2.96]], "Ta": [[5.65, 10.47, 1.49], [10.25, 10.02, 7.0], [3.17, 8.42, 3.03], [6.92, 1.67, 10.19], [0.46, 4.54, 9.44], [4.74, 4.37, 5.55], [0.84, 7.71, 0.25], [4.99, 1.07, 4.43], [4.34, 2.1, 7.72], [8.19, 5.96, 4.85], [8.17, 10.88, 3.95], [10.33, 4.81, 1.21], [1.79, 2.34, 4.76], [9.85, 9.43, 1.12], [0.49, 5.63, 6.03], [7.19, 8.28, 7.72], [4.94, 7.84, 10.09], [2.21, 3.49, 1.28], [9.54, 2.98, 3.72], [4.14, 7.73, 6.68], [10.46, 1.67, 0.16], [1.73, 9.1, 8.37], [8.22, 7.31, 10.78], [6.95, 5.21, 7.92], [5.47, 4.83, 0.08], [9.22, 2.4, 7.54], [11.0, 8.18, 3.86], [1.06, 0.98, 8.19]]}}, "density": {"method": "The volume that VASP's r²SCAN+rVV10 gave after the learned potential's quench.", "known_error": "It was 4% from the measured density (root mean square) in 45 oxide glasses and dense films.", "g_per_cm3": 7.34}, "thermal_conductivity": {"method": "Calculated by the harmonic theory of Allen and Feldman, in r²SCAN+rVV10 without spin, by our plane-wave PAW DFT code. That relaxed the cell's atoms again at its volume, to 0.003 eV/Å, and found its force constants by perturbation theory, at 500 eV and Γ. They were interpolated to 4×4×4 wavevectors, with the long-ranged forces of the Born charges. A mode's diffusivity sums its couplings to the others by the heat flux, and we gave that sum's delta function a Gaussian's standard deviation of 1.1 meV, which is four spacings of the lower half of the modes. The modes have Bose–Einstein statistics, and the structure is frozen at every temperature. Anharmonicity, the long free paths of sound waves, any electrons' heat and a film's interfaces are left out.", "known_error": "It usually reads low, and it failed its check on films. For about 55 bulk oxide glasses at room temperature, it gave a median 0.8 of the measured value, and 0.65 to 1.1 for eight in ten. About a quarter of those were measured as diffusivities, which we multiplied by our own heat capacities. For 19 oxide and nitride films the median was 0.8 too, but that range was 0.5 to 1.6, and it predicted the changes between one laboratory's films no better than assuming none. In–Zn and In–Ga–Zn oxides read 0.45 to 0.75, and no oxide of Hf or Zr could be checked. Other temperatures are nearly unchecked, and the cold values can be much lower still, as Si₃N₄'s was at 100 K.", "at_300_k_w_per_m_k": 0.624, "along_x_y_and_z_at_300_k_w_per_m_k": [0.621, 0.535, 0.716], "by_temperature_w_per_m_k": {"100 K": 0.33, "150 K": 0.439, "200 K": 0.518, "250 K": 0.578, "300 K": 0.624, "400 K": 0.685, "500 K": 0.722, "600 K": 0.745}}, "dielectric_response": {"method": "Perturbation theory in r²SCAN+rVV10 by our DFT code, on a shifted 2×2×2 mesh, with the ions' part from the harmonic modes at Γ. One soft mode can dominate that part in a cell.", "known_error": "These weren't themselves checked against measurements. In 356 oxide cells both constants were a median 2% above those of a method in VASP, whose static constant erred by about 25% against measured oxides. That one was 1.6 to 1.8 times too high for five of nine films with much La or Zr, and only 0.4 to 0.6 of the four highest measured constants, those of Nb₂O₅, SrTa₂O₆, LaLuO₃ and a bismuth borate.", "electronic_dielectric_constant": 4.21, "static_dielectric_constant": 17.7, "mean_born_charges_e": {"O": -2.45, "Si": 4.09, "Ta": 6.17}}, "run_times": ["r²SCAN+rVV10 relaxation, perturbation theory with a field and Allen–Feldman sums in our DFT code (101 atoms): 584 s on 16 vCPUs (AMD EPYC)."]}